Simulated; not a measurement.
{"formula": "W3MoS8", "space_group": "P-6m2", "property": "Raman spectrum", "method": {"name": "harmonic modes at Γ, from force constants by displacements in r²SCAN+rVV10, and Born charges and Raman tensors by perturbation theory in r²SCAN, with Placzek's formula for a powder's areas at 532 nm and 300 K, off resonance", "program": "The DFT code, with our own scripts for the modes, their symmetries and their areas", "known_error": "In our tests on 40 insulators, half of 110 measured Raman lines were met within 1.4%, and nine in ten within 7%; the line of largest area was the one that is measured strongest in 8 of 10 crystals (whose spectra we took from memory), and no efficiency was set against a measured one."}, "notes": ["Strongest means of largest area. Widths aren't calculated, and a narrow line may stand taller.", "Only a few kinds of bond are examined in naming a mode's motion, so it may also stretch others.", "Polar modes are given at their transverse frequencies, with only the Raman area that is scattered within about 15 cm⁻¹ of those. Their longitudinal and oblique waves scatter at other frequencies, and are left out of the lines, the total and the shares.", "The values leave out spin–orbit coupling."], "caution": "Some of these results are doubtful; see the notes after them.", "structure": {"cell": {"a": 3.171, "c": 24.954}, "sites": [["W", "1a", 0, 0, 0], ["W", "2h", "1/3", "2/3", 0.2503], ["Mo", "1b", 0, 0, 0.5], ["S", "2g", 0, 0, 0.1877], ["S", "2g", 0, 0, 0.3129], ["S", "2h", "1/3", "2/3", 0.0626], ["S", "2h", "1/3", "2/3", 0.4376]], "relaxed_in": "r²SCAN+rVV10", "starting_structure": "an ordered model of a disordered alloy, made by putting other elements into a structure from the Materials Project or the Crystallography Open Database and relaxing it with the learned potential PET-OMat"}, "values": {"lines_allowed_by_symmetry": 16, "strongest_line_cm-1": 356, "strongest_line_percent_of_area": 39, "strongest_line_efficiency_1e-9_per_cm_per_sr": 1500, "total_efficiency_1e-9_per_cm_per_sr": 3700, "lines": [{"frequency_cm-1": 18, "symmetry": "E″", "area_percent_of_strongest": null, "kinetic_energy_and_motion": "W 74%, S 26%"}, {"frequency_cm-1": 19, "symmetry": "E′", "area_percent_of_strongest": null, "kinetic_energy_and_motion": "W 49%, S 30%, Mo 20%"}, {"frequency_cm-1": 27, "symmetry": "E′", "area_percent_of_strongest": null, "kinetic_energy_and_motion": "W 38%, S 32%, Mo 29%"}, {"frequency_cm-1": 31, "symmetry": "A1′", "area_percent_of_strongest": null, "kinetic_energy_and_motion": "W 75%, S 25%"}, {"frequency_cm-1": 286, "symmetry": "E″", "area_percent_of_strongest": "<1", "kinetic_energy_and_motion": "S 100%; stretches Mo–S"}, {"frequency_cm-1": 296, "symmetry": "E″", "area_percent_of_strongest": "<1", "kinetic_energy_and_motion": "S 100%; stretches W–S"}, {"frequency_cm-1": 297, "symmetry": "E′", "area_percent_of_strongest": "<1", "kinetic_energy_and_motion": "S 100%; stretches W–S"}, {"frequency_cm-1": 298, "symmetry": "E″", "area_percent_of_strongest": "<1", "kinetic_energy_and_motion": "S 100%; stretches W–S"}, {"frequency_cm-1": 356, "symmetry": "E′", "area_percent_of_strongest": 8, "kinetic_energy_and_motion": "S 74%, W 26%; stretches W–S"}, {"frequency_cm-1": 356, "symmetry": "E″", "area_percent_of_strongest": "<1", "kinetic_energy_and_motion": "S 74%, W 26%; stretches W–S"}, {"frequency_cm-1": 356, "symmetry": "E′", "area_percent_of_strongest": 100, "kinetic_energy_and_motion": "S 74%, W 26%; stretches W–S"}, {"frequency_cm-1": 384, "symmetry": "E′", "area_percent_of_strongest": 38, "kinetic_energy_and_motion": "S 60%, Mo 40%; stretches Mo–S"}, {"frequency_cm-1": 412, "symmetry": "A1′", "area_percent_of_strongest": 18, "kinetic_energy_and_motion": "S 100%; stretches Mo–S"}, {"frequency_cm-1": 422, "symmetry": "A1′", "area_percent_of_strongest": 3, "kinetic_energy_and_motion": "S 100%; stretches W–S"}, {"frequency_cm-1": 426, "symmetry": "A1′", "area_percent_of_strongest": 87, "kinetic_energy_and_motion": "S 100%; stretches W–S"}, {"frequency_cm-1": 440, "symmetry": "A1′", "area_percent_of_strongest": "<1", "kinetic_energy_and_motion": "S 75%, W 25%; stretches W–S"}], "optical_modes_by_where_symmetry_allows_them": {"Raman": "5A1′ + 5E″", "infrared": "6A2″", "Raman and infrared": "6E′"}, "mean_electronic_permittivity": 10.92}, "ground_state": {"method": "r²SCAN+rVV10", "program": "dft", "energy_above_hull_meV_per_atom": 0, "magnetic_order": "none"}, "notes_on_the_results": {"notes": ["Its lines under 50 cm⁻¹ aren't counted among the strongest, in the shares or in the efficiencies. They lie close to the laser's own line, and their areas go nearly as the inverse square of an unsure frequency. As calculated, and in percent of the strongest line above 50 cm⁻¹, those areas are under 1 at 18, under 1 at 19, 13 at 27 and under 1 at 31 cm⁻¹.", "The line at 426 cm⁻¹ is 87% as strong as the strongest, so a small error could make them change places.", "With a least direct gap of only 1.55 eV in r²SCAN+rVV10, the Raman strengths are rough, and in our test a gap of 1.2 eV gave ZnO the wrong strongest line. They grow fast as a gap narrows, so any error in the gap shows in them, and a laser of 2.33 eV that is near the real gap, or above it, gives other strengths, by resonance.", "The lowest frequency is too near zero to tell whether the crystal would distort, since for such a vibration a real one under 20 cm⁻¹ can't be told from an imaginary one.", "In its harmonic spectrum, by frozen waves, a mode at Γ or on the zone's boundary is too soft, beside the calculation's noise, to be sure of its frequency or that it's real.", "The remaining notes are on the crystal's structure and ground state.", "At its size, the gap in r²SCAN+rVV10 is typically 20 to 40% too narrow, by our tests, and can be under half the real one."]}, "run_times": {"this_property": ["r²SCAN+rVV10 finite-difference Γ-point phonons with their ground state (12 atoms, 162 k-points): 67 s on 16 vCPUs (AMD EPYC).", "r²SCAN DFPT permittivity and Born charges with their ground state (12 atoms, 162 k-points, further k-points of its own for the field's response): 30 s on 16 vCPUs (AMD EPYC).", "r²SCAN DFPT Raman tensors and χ⁽²⁾ with their ground state (12 atoms, 49 k-points, 288-point k-mesh for the density and further k-points of its own for the field's response): 1.9 min on 16 vCPUs (AMD EPYC).", "Together these used 55 vCPU-minutes."]}}